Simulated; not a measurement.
{"formula": "InAlO2", "space_group": "R-3m", "property": "lattice thermal conductivity", "of": {"temperature_K": 300}, "method": {"name": "the phonons' Boltzmann equation with three-phonon, four-phonon and isotope scattering but none by electrons, and wave-like tunnelling between branches, on forces from r²SCAN", "program": "The DFT code, phono3py 4.13 and FourPhonon 1.3, with our own scripts for the force constants", "known_error": "In our test of r²SCAN near 300 K on 44 crystals that are bonded in three dimensions, it lay typically 13% above single crystals' measured values and 50% above polycrystals', and one in ten was off by a factor of 2. None of those was a metal or a magnet, or held hydrogen."}, "notes": ["The conductivity is a mean over directions, for the perfect lattice as it is at 0 K, whether or not that survives to this temperature.", "The force constants were fitted to the forces in 108 randomly displaced supercells, without the long-range forces of Born charges, which need a gap.", "In r²SCAN the crystal has no gap, or one of under 0.1 eV. Heat that electrons carry, which is most of a good metal's, is left out, and so is their scattering of phonons. In our test, InAs, InSb and black phosphorus, whose calculated gaps are under 0.1 eV, came within 13% of their measured conductivities. Cu, TiC and θ-TaN came within 15% of the lattice's part in published calculations that have that scattering, but W was 4 times as high. Al was about 2 to 3.5 times as high as published even without it. TiN, HfN, TaC and NbC, which were checked for their high values, were 4 to 9 times as high as published lattice parts.", "The strongest bonds set the cubic forces' share, which says little of a loosely held atom.", "The carriers' medians are weighted by the heat that each mode carries, and that of the free path needn't be the product of the other two. These medians follow whichever modes still carry the heat, so more scattering can raise them.", "Branches are counted from the lowest at each wavevector.", "The phonons' mesh has 3,969 wavevectors, and a listed mode's share of the heat is that of all its equivalent wavevectors together. The modes nearest Γ also stand for the longer waves that the mesh misses, so their shares, and those of the lowest frequencies, depend on the mesh.", "The grains' walls are taken to scatter every phonon. The values by axis within one grain include tunnelling.", "The crystal is taken as perfectly ordered, and any mixing of its elements on one kind of site, as in a solid solution, would usually lower the conductivity, and greatly if their masses differ widely.", "The heat capacity and the diffusivity too are the vibrations' alone.", "The supercells' electrons are smeared by 0.2 eV, which weakens any anomaly that comes from the Fermi surface.", "Wavevectors q are in the reciprocal axes of the conventional cell."], "caution": "Some of these results are doubtful; see the notes after them.", "structure": {"cell": {"a": 2.897, "c": 19.326}, "sites": [["In", "3a", 0, 0, 0], ["Al", "3b", 0, 0, 0.5], ["O", "6c", 0, 0, 0.117]], "relaxed_in": "r²SCAN", "starting_structure": "a calculated one from the Alexandria database"}, "values": {"conductivity_W_per_m_K": 36, "conductivity_by_axis_W_per_m_K": {"a": 42, "b": 42, "c": 24}, "isotopically_pure_conductivity_W_per_m_K": 36, "conductivity_in_100_nm_grains_W_per_m_K": 20, "conductivity_by_axis_within_one_100_nm_grain_W_per_m_K": {"a": 27, "b": 27, "c": 7.1}, "frequency_below_which_heat_is_carried_in_100_nm_grains_cm-1": {"50%": 166, "90%": 394}, "percent_of_heat_by_the_lowest_three_branches_in_100_nm_grains": 42, "lattice_thermal_diffusivity_mm2_per_s": 14, "isochoric_heat_capacity_MJ_per_m3_K": 2.65, "heat_carriers": {"median_free_path_nm": 50, "median_speed_km_per_s": 4.2, "median_lifetime_ps": 12, "percent_of_heat_capacity_that_carries_half_the_heat": 2.6}, "frequency_below_which_heat_is_carried_cm-1": {"50%": 106, "90%": 357}, "percent_of_heat_by_frequency_cm-1": {"0 to 50": 22, "50 to 100": 25, "100 to 150": 17, "150 to 200": 10, "200 to 250": 5, "250 to 300": 5, "300 to 350": 6, "350 to 400": 5, "400 to 450": 2, "over 450": 3}, "percent_of_heat_by_branch": {"1": 16, "2": 25, "3": 20, "4": 11, "5": 16, "6": 8, "7 to 12": 5}, "modes_that_carry_the_most_heat": [{"branch": 1, "at": "q = (1/21, 0, 0)", "equivalent_wavevectors": 6, "frequency_cm-1": 20, "speed_km_per_s": 3.1, "lifetime_ps": 750, "percent_of_heat": 5.2}, {"branch": 3, "at": "q = (1/21, 0, 1/3)", "equivalent_wavevectors": 6, "frequency_cm-1": 56, "speed_km_per_s": 6.3, "lifetime_ps": 100, "percent_of_heat": 2.5}, {"branch": 2, "at": "q = (0, 0, 1/3)", "equivalent_wavevectors": 2, "frequency_cm-1": 17, "speed_km_per_s": 2.8, "lifetime_ps": 1200, "percent_of_heat": 2.2}, {"branch": 1, "at": "q = (0, 0, 1/3)", "equivalent_wavevectors": 2, "frequency_cm-1": 17, "speed_km_per_s": 2.8, "lifetime_ps": 1200, "percent_of_heat": 2.2}, {"branch": 3, "at": "q = (0, 1/21, 1/3)", "equivalent_wavevectors": 6, "frequency_cm-1": 55, "speed_km_per_s": 6.6, "lifetime_ps": 74, "percent_of_heat": 1.9}, {"branch": 3, "at": "q = (1/21, 0, 0)", "equivalent_wavevectors": 6, "frequency_cm-1": 44, "speed_km_per_s": 6.0, "lifetime_ps": 74, "percent_of_heat": 1.9}, {"branch": 2, "at": "q = (1/21, 1/21, 1/3)", "equivalent_wavevectors": 12, "frequency_cm-1": 54, "speed_km_per_s": 5.3, "lifetime_ps": 65, "percent_of_heat": 1.8}, {"branch": 3, "at": "q = (0, 0, 1/3)", "equivalent_wavevectors": 2, "frequency_cm-1": 49, "speed_km_per_s": 8.5, "lifetime_ps": 90, "percent_of_heat": 1.5}], "heat_capacity_weighted_anharmonic_linewidth_percent_of_frequency": 0.98, "cubic_forces_at_classical_thermal_displacements_percent_of_harmonic": 13, "four_phonon_percent_of_heat_carrying_phonons_scattering": 10, "tunnelling_percent_of_conductivity": 0}, "ground_state": {"method": "r²SCAN", "program": "dft", "energy_above_hull_meV_per_atom": 66, "magnetic_order": "none"}, "notes_on_the_results": {"notes": ["These force constants put the top of the spectrum at 704 cm⁻¹, where frozen waves give 798, so the fit is doubtful.", "The conductivity would be 14% higher without four-phonon scattering, and 5% lower in the relaxation-time approximation.", "Our own correction for the longest sound waves, which phono3py's mesh samples poorly, gives 9% of the conductivity.", "By the fitted force constants, the lowest optical mode at Γ is 85 cm⁻¹, moving the atoms mostly perpendicular to c, with 34% of its kinetic energy on In, 34% on O and 32% on Al; and the lowest mode of the waves that double the cell, at q = (0, 0, 3/2), is 49 cm⁻¹, moving the atoms mostly perpendicular to c, with 100% of its kinetic energy on In. A mode can be low because its atoms are heavy, so these shares needn't show which atom is held most loosely.", "A separate calculation of its harmonic spectrum, by frozen waves, found no imaginary mode at its own wavevectors.", "The remaining notes are on the crystal's structure and ground state.", "The ground state's bands, in r²SCAN, touch or overlap only slightly, and that functional can close a real gap."]}, "run_times": {"this_property": ["Drawing of randomly displaced supercells: 1 s on 4 vCPUs (AMD EPYC).", "r²SCAN single point, 100 runs: from 7 s (16 atoms, 108 k-points) to 38 s (32 atoms, 140 k-points) on 16 vCPUs (AMD EPYC), summing to 23 min.", "r²SCAN single point, 12 runs (16 atoms, 100 k-points): 15 to 24 s each on 4 vCPUs (AMD EPYC), summing to 4.0 min.", "phono3py and FourPhonon, phonon Boltzmann transport with three-phonon scattering and randomly sampled four-phonon processes, after a fit of force constants to given forces (4 atoms, 3,969 three-phonon q-points): 4.7 min on 16 vCPUs (AMD EPYC).", "Together these used 7.6 vCPU-hours."]}}